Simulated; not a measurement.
{"formula": "AgInO2", "space_group": "R-3m", "property": "each d shell's own U and V, and the gap and moments with them", "method": {"name": "linear response for U and V in r²SCAN, starting from the crystal as relaxed in r²SCAN", "program": "dft", "settings": {"element": "Ag"}, "run_in": "r²SCAN+U+V", "as_run": ["Linear response in the DFT code, in r²SCAN, gives this crystal no U. Ag has a full d shell, with every orbital at least 93% filled, and a full shell barely responds to a shift of its levels, so that a U from it would mean nothing."], "in_general": "U, the repulsion within a d shell, and V, that with the ligands' p shells, come from their occupations' response to shifted levels, self-consistently in r²SCAN, on the ground state's structure and magnetic order. A U belongs to its functional and orbitals, here the 2+ ions'. Gaps missed measured ones by 0.4 eV on average in chlorides, bromides and chalcogenides, and 1 in oxides. MnF₂'s is over 3 eV too narrow. The DFT code calculates the states, their responses and each U and V. Our own scripts take means, gaps and orbitals' shares from its outputs, and the middle of any V that it gives only as a range."}, "values": {"mean_U_by_linear_response_in_r²SCAN_in_eV": null, "mean_V_to_the_ligands_by_linear_response_in_r²SCAN_in_eV": null, "band_gap_by_r²SCAN+U+V_in_eV": null, "band_gap_by_r²SCAN+U_with_its_own_U_and_no_V_in_eV": null, "largest_moment_of_an_atom_by_r²SCAN+U+V_in_μB": null}, "structure": {"cell": {"a": 3.284, "c": 18.951}, "sites": [["Ag", "3a", 0, 0, 0], ["In", "3b", 0, 0, 0.5], ["O", "6c", 0, 0, 0.11]], "relaxed_in": "r²SCAN", "starting_structure": "a measured one from the Crystallography Open Database"}, "notes_on_the_results": {"notes": ["Linear response in the DFT code, in r²SCAN, gives this crystal no U. Ag has a full d shell, with every orbital at least 93% filled, and a full shell barely responds to a shift of its levels, so that a U from it would mean nothing."]}, "run_times": {"this_calculation": ["r²SCAN+U+V ground state (4 atoms, 32 k-points): 1 s on 4 vCPUs (AMD EPYC)."]}}